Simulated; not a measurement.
{"subject": "Diffusion of Ni along the (21-31) twin boundary of Ru (hcp)", "series": ["Solutes and the host's own atoms diffusing along the (21-31) twin boundary of Ru (hcp), in which the moving element changes", "Diffusion of Ni along grain boundaries of Ru (hcp), in which the boundary changes", "Diffusion of Ni along the (21-31) twin boundary of metals, in which the host changes"], "method": "Plane-wave PAW r²SCAN, at a cutoff of 480 eV, with no spin–orbit coupling, zero-point energy, tunnelling or entropy. The periodic cell has 168 sites and one defect, 8.9 Å from its images. Its size is fixed, as are the atoms at its second boundary, 12.4 Å away. The perfect crystal's cell has 96 sites, and meshes that are about as dense. A learned potential proposed the defect's forms and the hops between them, some of several atoms at once, within about 4.5 Å of the boundary. An optimiser of ours then relaxed on r²SCAN's forces the forms that might be lowest, and the forms and saddles of the lowest routes, aiming at 0.03 eV/Å, on 4 k-points and with a Gaussian smearing of 0.25 eV. It passed by those of the host's hops that the potential, corrected by the case's DFT results, put about 0.3 eV or more under their route's top. Hops in which atoms pass from site to site in a ring round the cell were left out. Each relaxed hop was traced from end to end, in steps that move no atom by more than about 1 Å, so a short one may have no points but its ends and its top. No frequencies were calculated. Each energy is a single point on 25 k-points, with a search for lower electronic states, extrapolated from a smearing of 0.15 eV. There the program solves a few k-points and interpolates to the rest, and the search's trials take a coarser mesh. The other methods are such single points on r²SCAN's deciding structures, on 25 k-points, scaled to their own volume of Ru: PBEsol (360 eV, lengths × 0.9954) and RPBE (360 eV, lengths × 1.0116). Lengths, charges and moments are r²SCAN's. A route is a chain of hops that carries Ni on without end, at least partly along the named direction, and its migration barrier is its highest point over that defect's lowest form. A guest and its vacancy or extra atom travel together, within about half the cell's width, so routes on which they part are left out. Each activation energy counts from the lowest state in its own cell, so where the boundary binds the mover it can have a higher one than the crystal and still carry more. An activation energy adds the cost of forming that defect from the lowest state of Ni in the same cell, with the host's atoms taken from or given to the perfect crystal.", "known_errors": "In random cases without a gap, a second search, twice as hard and on another potential, changed the easiest direction's value by 0.03 eV on average (2% of the mean value), and by over 0.1 eV in 4 of 32, and the other direction's by 0.02 eV on average (1% of the mean value), and by over 0.1 eV in 3 of 32. In tests, mostly of metals' grain boundaries, a new search in a cell of about twice the area changed the easiest direction's value by 0.15 eV on average (8% of the mean value), and by over 0.1 eV in 7 of 12, and the other direction's by 0.13 eV on average (6% of the mean value), and by over 0.1 eV in 3 of 11. One ordered boundary or interface at 0 K isn't a real one, which is more disordered and has many routes.", "lab_check": "This sort missed its lab check, of activation energies in metals. Differences between guests in one metal were off by 0.41 eV, or 148% of their measured size. Differences between metals' self-diffusion were off by 0.50 eV, or 54% of their measured size. Most guests' measurements are of the triple product, which includes segregation, and were compared with the route's top over the guest in the perfect crystal. The median of three of our higher-energy boundaries stood for a polycrystal. Each was taken in its easiest direction, though a real polycrystal needs the harder ones too.", "clean_boundary": {"method": "r²SCAN", "crystal": "hcp", "disorientation_deg": 31.92, "energy_J_m2": 1.965, "excess_volume_A": 0.3, "work_of_separation_J_m2": 5.08, "roomiest_hole_radius_A": 2.09, "roomiest_hole_radius_in_the_bulk_A": 1.89, "repeat_in_coincidence_cells": 1, "found_by": "A search of 1,665 trials on interatomic potentials, ranked by the learned PET-MAD, varied the grains' slide, the boundary's number of atoms and its repeat, at the crystal's composition. r²SCAN relaxed the lowest candidates, and this is the lowest of those that ended soundly, or the simplest that ties with it."}, "doubts": ["Some of these results are doubtful; see the notes after them."], "in_the_perfect_crystal": [{"defect": "Ni on a site", "searched": {"PET-MAD": {"starts": 5, "forms": 1}, "r²SCAN": {"forms": 1}}, "forms": [{"form": "A", "Ni": {"neighbours_A": {"Ru": [2.63, 2.63, 2.63, 2.63, 2.63, 2.63, 2.69, 2.69, 2.69, 2.69, 2.7, 2.7]}, "next_atom_beyond_those_A": 3.78, "Voronoi_volume_A3": 13.3, "from_the_nearest_Ru_site_A": 0.0, "Bader_charge_e": 0.01, "moment_muB": -0.0}, "over_the_lowest_form_eV": {"r²SCAN": 0.0}}], "lowest_form_over_the_lowest_state_of_Ni_here_eV": {"r²SCAN": 0.0, "PBEsol": 0.0, "RPBE": 0.0}}, {"defect": "Ni in place of Ru, with one Ru vacancy", "searched": {"PET-MAD": {"starts": 40, "forms": 11, "paths": 31}, "r²SCAN": {"forms": 9, "paths": 3, "further_tops_looked_at": 2}}, "forms": [{"form": "A", "Ni": {"neighbours_A": {"Ru": [2.62, 2.62, 2.62, 2.63, 2.63, 2.66, 2.66, 2.68, 2.68, 2.69, 2.69]}, "next_atom_beyond_those_A": 3.76, "Voronoi_volume_A3": 14.2, "from_the_nearest_Ru_site_A": 0.01, "Bader_charge_e": 0.01, "moment_muB": 0.0}, "emptiest_Ru_site_before_it_was_emptied": {"neighbours_A": {"Ru": [2.64, 2.64, 2.64, 2.64, 2.64, 2.64, 2.7, 2.7, 2.7, 2.7, 2.7, 2.7]}, "next_atom_beyond_those_A": 3.78, "Voronoi_volume_A3": 13.5}, "nearest_atom_to_that_site_now_A": 2.59, "Ni_to_that_A": 2.65, "over_the_lowest_form_eV": {"r²SCAN": 0.0}}, {"form": "B", "Ni": {"neighbours_A": {"Ru": [2.62, 2.62, 2.62, 2.62, 2.63, 2.63, 2.68, 2.68, 2.69, 2.69, 2.72]}, "next_atom_beyond_those_A": 3.77, "Voronoi_volume_A3": 14.2, "from_the_nearest_Ru_site_A": 0.01, "Bader_charge_e": -0.0, "moment_muB": 0.0}, "emptiest_Ru_site_before_it_was_emptied": {"neighbours_A": {"Ru": [2.64, 2.64, 2.64, 2.64, 2.64, 2.64, 2.7, 2.7, 2.7, 2.7, 2.7, 2.7]}, "next_atom_beyond_those_A": 3.78, "Voronoi_volume_A3": 13.5}, "nearest_atom_to_that_site_now_A": 2.61, "Ni_to_that_A": 2.72, "over_the_lowest_form_eV": {"r²SCAN": 0.0}}, {"form": "C", "Ni": {"neighbours_A": {"Ru": [2.63, 2.63, 2.63, 2.63, 2.63, 2.63, 2.69, 2.69, 2.69, 2.69, 2.7, 2.7]}, "next_atom_beyond_those_A": 3.78, "Voronoi_volume_A3": 13.3, "from_the_nearest_Ru_site_A": 0.0, "Bader_charge_e": 0.02, "moment_muB": 0.0}, "emptiest_Ru_site_before_it_was_emptied": {"neighbours_A": {"Ru": [2.64, 2.64, 2.64, 2.64, 2.64, 2.64, 2.7, 2.7, 2.7, 2.7, 2.7, 2.7]}, "next_atom_beyond_those_A": 3.78, "Voronoi_volume_A3": 13.5}, "nearest_atom_to_that_site_now_A": 2.61, "Ni_to_that_A": 4.69, "over_the_lowest_form_eV": {"r²SCAN": 0.07}}], "lowest_form_over_the_lowest_state_of_Ni_here_eV": {"r²SCAN": 2.73, "PBEsol": 2.95, "RPBE": 2.56}, "main_hops": [{"hop": 1, "between_forms": ["B", "B"], "atoms_that_move_A": [["Ni", 2.73]], "Ni_at_the_top": {"neighbours_A": {"Ru": [2.33, 2.41, 2.41, 2.53, 2.8, 2.8, 2.8, 2.8]}, "next_atom_beyond_those_A": 3.47, "Voronoi_volume_A3": 16.4, "Bader_charge_e": 0.1, "moment_muB": -0.0}, "top_over_its_two_ends_eV": {"r²SCAN": [1.58, 1.58]}, "top_over_the_lowest_form_eV": {"r²SCAN": 1.58}}, {"hop": 2, "between_forms": ["B", "B"], "atoms_that_move_A": [["Ru", 2.66]], "Ru_at_the_top": {"neighbours_A": {"Ni": [2.38], "Ru": [2.45, 2.45, 2.56, 2.76, 2.76, 2.76, 2.77]}, "next_atom_beyond_those_A": 3.42, "Voronoi_volume_A3": 16.6, "Bader_charge_e": 0.07, "moment_muB": 0.35}, "top_over_its_two_ends_eV": {"r²SCAN": [2.06, 2.06]}, "top_over_the_lowest_form_eV": {"r²SCAN": 2.06}}, {"hop": 3, "between_forms": ["A", "B"], "atoms_that_move_A": [["Ru", 2.56]], "Ru_at_the_top": {"neighbours_A": {"Ru": [2.42, 2.46, 2.49], "Ni": [2.44]}, "next_atom_beyond_those_A": 2.86, "Voronoi_volume_A3": 17.2, "Bader_charge_e": 0.09, "moment_muB": 0.92}, "top_over_its_two_ends_eV": {"r²SCAN": [2.08, 2.08]}, "top_over_the_lowest_form_eV": {"r²SCAN": 2.08}}], "lowest_route_in_any_direction": {"hops_in_a_repeat": 5, "repeat_A": 2.7, "highest_hop": 3, "migration_barrier_eV": {"r²SCAN": 2.08, "PBEsol": 2.16, "RPBE": 1.96}}}, {"defect": "Ni as an interstitial, or on a site beside an interstitial Ru atom", "not_calculated": "The learned potential put this defect's forms, and any routes that it found, over 1 eV above another's."}], "at_the_boundary": [{"defect": "Ni on a site", "searched": {"PET-MAD": {"starts": 36, "forms": 20}, "r²SCAN": {"forms": 5}}, "forms": [{"form": "A", "Ni": {"height_A": 1.01, "neighbours_A": {"Ru": [2.36, 2.54, 2.55, 2.56, 2.58, 2.58, 2.64, 2.65, 2.68, 2.8]}, "next_atom_beyond_those_A": 3.42, "Voronoi_volume_A3": 13.5, "from_the_nearest_Ru_site_A": 0.1, "Bader_charge_e": -0.02, "moment_muB": -0.0}, "over_the_lowest_form_eV": {"r²SCAN": 0.0}}, {"form": "B", "Ni": {"height_A": 1.43, "neighbours_A": {"Ru": [2.35, 2.5, 2.53, 2.55, 2.57, 2.57, 2.57, 2.64, 2.67, 2.82]}, "next_atom_beyond_those_A": 3.59, "Voronoi_volume_A3": 13.2, "from_the_nearest_Ru_site_A": 0.09, "Bader_charge_e": -0.03, "moment_muB": -0.0}, "over_the_lowest_form_eV": {"r²SCAN": 0.03}}], "lowest_form_over_the_lowest_state_of_Ni_here_eV": {"r²SCAN": 0.0, "PBEsol": 0.0, "RPBE": 0.0}}, {"defect": "Ni in place of Ru, with one Ru vacancy", "searched": {"PET-MAD": {"starts": 292, "forms": 302, "paths": 665}, "r²SCAN": {"forms": 34, "paths": 20, "further_tops_looked_at": 12}}, "forms": [{"form": "A", "Ni": {"height_A": 0.64, "neighbours_A": {"Ru": [2.41, 2.52, 2.52, 2.55, 2.56, 2.57, 2.63, 2.72, 2.83]}, "next_atom_beyond_those_A": 3.39, "Voronoi_volume_A3": 14.3, "from_the_nearest_Ru_site_A": 0.08, "Bader_charge_e": -0.04, "moment_muB": 0.0}, "emptiest_Ru_site_before_it_was_emptied": {"height_A": 1.34, "neighbours_A": {"Ru": [2.33, 2.57, 2.59, 2.59, 2.59, 2.6, 2.64, 2.67, 2.72, 2.83]}, "next_atom_beyond_those_A": 3.66, "Voronoi_volume_A3": 13.8}, "nearest_atom_to_that_site_now_A": 2.04, "Ni_to_that_A": 2.67, "over_the_lowest_form_eV": {"r²SCAN": 0.0}}, {"form": "B", "Ni": {"height_A": 1.72, "neighbours_A": {"Ru": [2.37, 2.51, 2.53, 2.54, 2.57, 2.58, 2.63, 2.66, 2.66, 2.69]}, "next_atom_beyond_those_A": 3.62, "Voronoi_volume_A3": 13.2, "from_the_nearest_Ru_site_A": 0.04, "Bader_charge_e": -0.05, "moment_muB": 0.0}, "emptiest_Ru_site_before_it_was_emptied": {"height_A": 0.91, "neighbours_A": {"Ru": [2.33, 2.6, 2.62, 2.63, 2.65, 2.65, 2.66, 2.7, 2.71, 2.79]}, "next_atom_beyond_those_A": 3.33, "Voronoi_volume_A3": 14.2}, "nearest_atom_to_that_site_now_A": 2.06, "Ni_to_that_A": 2.63, "over_the_lowest_form_eV": {"r²SCAN": 0.03}}, {"form": "C", "Ni": {"height_A": 1.69, "neighbours_A": {"Ru": [2.38, 2.5, 2.54, 2.54, 2.58, 2.6, 2.64, 2.7, 2.71, 2.76, 2.82]}, "next_atom_beyond_those_A": 3.63, "Voronoi_volume_A3": 12.9, "from_the_nearest_Ru_site_A": 0.04, "Bader_charge_e": -0.03, "moment_muB": -0.0}, "emptiest_Ru_site_before_it_was_emptied": {"height_A": 1.34, "neighbours_A": {"Ru": [2.33, 2.57, 2.59, 2.59, 2.59, 2.6, 2.64, 2.67, 2.72, 2.83]}, "next_atom_beyond_those_A": 3.66, "Voronoi_volume_A3": 13.8}, "nearest_atom_to_that_site_now_A": 2.02, "Ni_to_that_A": 4.24, "over_the_lowest_form_eV": {"r²SCAN": 0.05}}, {"form": "D", "Ni": {"height_A": 1.44, "neighbours_A": {"Ru": [2.35, 2.45, 2.46, 2.49, 2.51, 2.51, 2.59, 2.6, 2.8]}, "next_atom_beyond_those_A": 3.59, "Voronoi_volume_A3": 13.1, "from_the_nearest_Ru_site_A": 0.19, "Bader_charge_e": -0.05, "moment_muB": -0.0}, "emptiest_Ru_site_before_it_was_emptied": {"height_A": 1.4, "neighbours_A": {"Ru": [2.43, 2.57, 2.6, 2.6, 2.6, 2.61, 2.64, 2.66, 2.69, 2.74]}, "next_atom_beyond_those_A": 3.73, "Voronoi_volume_A3": 13.9}, "nearest_atom_to_that_site_now_A": 1.51, "Ni_to_that_A": 2.73, "host_atoms_well_off_their_sites": 1, "over_the_lowest_form_eV": {"r²SCAN": 0.3}}, {"form": "E", "Ni": {"height_A": 1.42, "neighbours_A": {"Ru": [2.27, 2.5, 2.52, 2.52, 2.54, 2.56, 2.58, 2.62, 2.78]}, "next_atom_beyond_those_A": 3.58, "Voronoi_volume_A3": 13.5, "from_the_nearest_Ru_site_A": 0.1, "Bader_charge_e": -0.08, "moment_muB": -0.0}, "emptiest_Ru_site_before_it_was_emptied": {"height_A": 0.57, "neighbours_A": {"Ru": [2.47, 2.59, 2.6, 2.6, 2.64, 2.66, 2.71, 2.72, 2.72, 2.79]}, "next_atom_beyond_those_A": 3.33, "Voronoi_volume_A3": 14.7}, "nearest_atom_to_that_site_now_A": 2.29, "Ni_to_that_A": 2.8, "over_the_lowest_form_eV": {"r²SCAN": 0.33}}, {"form": "F", "Ni": {"height_A": 0.62, "neighbours_A": {"Ru": [2.46, 2.51, 2.53, 2.59, 2.6, 2.65, 2.71, 2.85, 2.94]}, "next_atom_beyond_those_A": 3.3, "Voronoi_volume_A3": 15.2, "from_the_nearest_Ru_site_A": 0.05, "Bader_charge_e": 0.0, "moment_muB": 0.0}, "emptiest_Ru_site_before_it_was_emptied": {"height_A": 1.69, "neighbours_A": {"Ru": [2.47, 2.57, 2.58, 2.6, 2.6, 2.6, 2.61, 2.65, 2.67, 2.7, 2.91]}, "next_atom_beyond_those_A": 3.65, "Voronoi_volume_A3": 13.3}, "nearest_atom_to_that_site_now_A": 2.24, "Ni_to_that_A": 2.88, "over_the_lowest_form_eV": {"r²SCAN": 0.75}}, {"form": "G", "Ni": {"height_A": 1.75, "neighbours_A": {"Ru": [2.45, 2.5, 2.54, 2.54, 2.55, 2.56, 2.58, 2.62, 2.62, 2.63]}, "next_atom_beyond_those_A": 3.59, "Voronoi_volume_A3": 12.9, "from_the_nearest_Ru_site_A": 0.08, "Bader_charge_e": -0.07, "moment_muB": 0.0}, "emptiest_Ru_site_before_it_was_emptied": {"height_A": 0.57, "neighbours_A": {"Ru": [2.43, 2.56, 2.63, 2.65, 2.65, 2.68, 2.83, 2.87, 2.91, 3.02]}, "next_atom_beyond_those_A": 3.28, "Voronoi_volume_A3": 15.6}, "nearest_atom_to_that_site_now_A": 2.35, "Ni_to_that_A": 2.96, "over_the_lowest_form_eV": {"r²SCAN": 0.76}}, {"form": "H", "Ni": {"height_A": 1.45, "neighbours_A": {"Ru": [2.35, 2.48, 2.5, 2.54, 2.56, 2.56, 2.56, 2.6, 2.81]}, "next_atom_beyond_those_A": 3.56, "Voronoi_volume_A3": 14.0, "from_the_nearest_Ru_site_A": 0.11, "Bader_charge_e": -0.04, "moment_muB": 0.0}, "emptiest_Ru_site_before_it_was_emptied": {"height_A": 2.07, "neighbours_A": {"Ru": [2.6, 2.6, 2.6, 2.64, 2.65, 2.67, 2.67, 2.7, 2.7, 2.73, 2.75]}, "next_atom_beyond_those_A": 3.28, "Voronoi_volume_A3": 14.1}, "nearest_atom_to_that_site_now_A": 2.44, "Ni_to_that_A": 2.66, "over_the_lowest_form_eV": {"r²SCAN": 0.88}}, {"form": "I", "Ni": {"height_A": 1.45, "neighbours_A": {"Ru": [2.53, 2.54, 2.56, 2.56, 2.59, 2.59, 2.61, 2.66, 2.67]}, "next_atom_beyond_those_A": 3.69, "Voronoi_volume_A3": 16.5, "from_the_nearest_Ru_site_A": 0.06, "Bader_charge_e": 0.02, "moment_muB": 0.0}, "emptiest_Ru_site_before_it_was_emptied": {"height_A": 0.57, "neighbours_A": {"Ru": [2.43, 2.56, 2.63, 2.65, 2.65, 2.68, 2.83, 2.87, 2.91, 3.02]}, "next_atom_beyond_those_A": 3.28, "Voronoi_volume_A3": 15.6}, "nearest_atom_to_that_site_now_A": 2.44, "Ni_to_that_A": 2.46, "over_the_lowest_form_eV": {"r²SCAN": 0.9}}, {"form": "J", "Ni": {"height_A": 1.48, "neighbours_A": {"Ru": [2.51, 2.52, 2.54, 2.55, 2.57, 2.58, 2.58, 2.59, 2.62, 2.7]}, "next_atom_beyond_those_A": 3.66, "Voronoi_volume_A3": 13.3, "from_the_nearest_Ru_site_A": 0.08, "Bader_charge_e": -0.06, "moment_muB": 0.0}, "emptiest_Ru_site_before_it_was_emptied": {"height_A": 1.59, "neighbours_A": {"Ru": [2.63, 2.65, 2.65, 2.65, 2.68, 2.7, 2.71, 2.72, 2.77, 2.81, 2.87]}, "next_atom_beyond_those_A": 3.67, "Voronoi_volume_A3": 15.1}, "nearest_atom_to_that_site_now_A": 2.57, "Ni_to_that_A": 4.26, "over_the_lowest_form_eV": {"r²SCAN": 1.2}}], "lowest_form_over_the_lowest_state_of_Ni_here_eV": {"r²SCAN": 1.5, "PBEsol": 1.56, "RPBE": 1.35}, "main_hops": [{"hop": 1, "between_forms": ["A", "E"], "atoms_that_move_A": [["Ni", 2.75]], "Ni_at_the_top": {"height_A": 1.14, "neighbours_A": {"Ru": [2.25, 2.3, 2.34]}, "next_atom_beyond_those_A": 2.65, "Voronoi_volume_A3": 16.6, "Bader_charge_e": 0.05, "moment_muB": 0.0}, "top_over_its_two_ends_eV": {"r²SCAN": [1.35, 1.02]}, "top_over_the_lowest_form_eV": {"r²SCAN": 1.35}}, {"hop": 2, "between_forms": ["D", "H"], "atoms_that_move_A": [["Ru", 2.49], ["Ru", 1.37]], "Ru_at_the_top": {"height_A": 1.48, "neighbours_A": {"Ni": [2.4], "Ru": [2.5, 2.53, 2.54, 2.61, 2.63, 2.78]}, "next_atom_beyond_those_A": 3.08, "Voronoi_volume_A3": 15.5, "Bader_charge_e": 0.02, "moment_muB": -0.0}, "top_over_its_two_ends_eV": {"r²SCAN": [1.27, 0.69]}, "top_over_the_lowest_form_eV": {"r²SCAN": 1.57}}, {"hop": 3, "between_forms": ["G", "F"], "atoms_that_move_A": [["Ni", 2.93]], "Ni_at_the_top": {"height_A": 1.37, "neighbours_A": {"Ru": [2.33, 2.39, 2.4, 2.51, 2.64, 2.77, 2.87]}, "next_atom_beyond_those_A": 3.02, "Voronoi_volume_A3": 16.2, "Bader_charge_e": 0.08, "moment_muB": -0.0}, "top_over_its_two_ends_eV": {"r²SCAN": [1.02, 1.03]}, "top_over_the_lowest_form_eV": {"r²SCAN": 1.77}}, {"hop": 4, "between_forms": ["J", "I"], "atoms_that_move_A": [["Ru", 2.53]], "Ru_at_the_top": {"height_A": 0.69, "neighbours_A": {"Ru": [2.46, 2.52, 2.66, 2.66, 2.78, 2.9, 3.01], "Ni": [2.89]}, "next_atom_beyond_those_A": 3.3, "Voronoi_volume_A3": 18.4, "Bader_charge_e": 0.07, "moment_muB": 0.44}, "top_over_its_two_ends_eV": {"r²SCAN": [0.65, 0.95]}, "top_over_the_lowest_form_eV": {"r²SCAN": 1.85}}], "lowest_route_along_[-12-1-3]": {"hops_in_a_repeat": 9, "repeat_A": {"[-12-1-3]": 5.05, "normal to [-12-1-3]": 0.0}, "highest_hop": 2, "migration_barrier_eV": {"r²SCAN": 1.57, "PBEsol": 1.64, "RPBE": 1.54}}, "lowest_route_along_the_normal_to_[-12-1-3]": {"hops_in_a_repeat": 29, "repeat_A": {"[-12-1-3]": 6.47, "normal to [-12-1-3]": 6.17}, "highest_hop": 4, "migration_barrier_eV": {"r²SCAN": 1.85, "PBEsol": 2.01, "RPBE": 1.73}}}, {"defect": "Ni as an interstitial, or on a site beside an interstitial Ru atom", "searched": {"PET-MAD": {"starts": 258, "forms": 82, "paths": 1163}, "r²SCAN": {"forms": 11, "paths": 13, "further_tops_looked_at": 6}}, "forms": [{"form": "A", "Ni": {"height_A": 0.44, "neighbours_A": {"Ru": [2.24, 2.29, 2.32, 2.38, 2.42, 2.44, 2.56, 2.6]}, "next_atom_beyond_those_A": 3.07, "Voronoi_volume_A3": 12.0, "from_the_nearest_Ru_site_A": 2.0, "Bader_charge_e": -0.04, "moment_muB": 0.0}, "over_the_lowest_form_eV": {"r²SCAN": 0.0}}, {"form": "B", "Ni": {"height_A": 0.02, "neighbours_A": {"Ru": [2.25, 2.28, 2.38, 2.4, 2.4, 2.4, 2.48, 2.7, 2.77]}, "next_atom_beyond_those_A": 3.48, "Voronoi_volume_A3": 11.8, "from_the_nearest_Ru_site_A": 1.87, "Bader_charge_e": -0.08, "moment_muB": -0.0}, "over_the_lowest_form_eV": {"r²SCAN": 0.12}}, {"form": "C", "Ni": {"height_A": 0.7, "neighbours_A": {"Ru": [2.32, 2.39, 2.46, 2.52, 2.53, 2.62, 2.67, 2.72, 2.8]}, "next_atom_beyond_those_A": 3.05, "Voronoi_volume_A3": 13.3, "from_the_nearest_Ru_site_A": 0.45, "Bader_charge_e": 0.01, "moment_muB": -0.0}, "Ru_atom_farthest_off_a_site": {"height_A": 0.33, "neighbours_A": {"Ru": [2.3, 2.37, 2.49, 2.51, 2.51, 2.52, 2.62], "Ni": [2.32]}, "next_atom_beyond_those_A": 3.01, "Voronoi_volume_A3": 12.7, "from_the_nearest_Ru_site_A": 1.89}, "Ni_to_that_A": 2.32, "host_atoms_well_off_their_sites": 1, "over_the_lowest_form_eV": {"r²SCAN": 0.81}}, {"form": "D", "Ni": {"height_A": 1.51, "neighbours_A": {"Ru": [2.32, 2.42, 2.48, 2.5, 2.52, 2.55, 2.58, 2.62, 2.71, 2.85, 2.89]}, "next_atom_beyond_those_A": 3.55, "Voronoi_volume_A3": 12.5, "from_the_nearest_Ru_site_A": 0.32, "Bader_charge_e": -0.0, "moment_muB": 0.0}, "Ru_atom_farthest_off_a_site": {"height_A": 0.05, "neighbours_A": {"Ni": [2.32], "Ru": [2.35, 2.38, 2.38, 2.44, 2.57, 2.59, 2.59]}, "next_atom_beyond_those_A": 2.91, "Voronoi_volume_A3": 12.5, "from_the_nearest_Ru_site_A": 1.99}, "Ni_to_that_A": 2.32, "host_atoms_well_off_their_sites": 1, "over_the_lowest_form_eV": {"r²SCAN": 0.88}}], "lowest_form_over_the_lowest_state_of_Ni_here_eV": {"r²SCAN": 1.0, "PBEsol": 0.97, "RPBE": 0.96}, "main_hops": [{"hop": 1, "between_forms": ["A", "B"], "atoms_that_move_A": [["Ni", 3.48]], "Ni_at_the_top": {"height_A": 0.16, "neighbours_A": {"Ru": [2.23, 2.29, 2.36, 2.42, 2.63, 2.8]}, "next_atom_beyond_those_A": 2.83, "Voronoi_volume_A3": 13.9, "Bader_charge_e": 0.02, "moment_muB": 0.0}, "top_over_its_two_ends_eV": {"r²SCAN": [1.32, 1.19]}, "top_over_the_lowest_form_eV": {"r²SCAN": 1.32}}, {"hop": 2, "between_forms": ["B", "one that isn't listed"], "atoms_that_move_A": [["Ni", 2.16], ["Ru", 1.79], ["Ru", 1.1]], "Ni_at_the_top": {"height_A": 0.86, "neighbours_A": {"Ru": [2.26, 2.29, 2.33, 2.37, 2.46]}, "next_atom_beyond_those_A": 2.76, "Voronoi_volume_A3": 13.3, "Bader_charge_e": -0.04, "moment_muB": -0.0}, "top_over_the_lowest_form_eV": {"r²SCAN": 1.86}}, {"hop": 3, "between_forms": ["C", "D"], "atoms_that_move_A": [["Ni", 2.88], ["Ru", 2.1], ["Ru", 1.79]], "Ni_at_the_top": {"height_A": 0.9, "neighbours_A": {"Ru": [2.28, 2.34, 2.38, 2.4, 2.47, 2.61, 2.61, 2.61]}, "next_atom_beyond_those_A": 3.42, "Voronoi_volume_A3": 12.9, "Bader_charge_e": -0.05, "moment_muB": -0.0}, "top_over_its_two_ends_eV": {"r²SCAN": [1.12, 1.06]}, "top_over_the_lowest_form_eV": {"r²SCAN": 1.93}}], "lowest_route_along_[-12-1-3]": {"hops_in_a_repeat": 2, "repeat_A": {"[-12-1-3]": 5.05, "normal to [-12-1-3]": 0.0}, "highest_hop": 1, "migration_barrier_eV": {"r²SCAN": 1.32, "PBEsol": 1.51, "RPBE": 1.23}}, "lowest_route_along_the_normal_to_[-12-1-3]": {"hops_in_a_repeat": 8, "repeat_A": {"[-12-1-3]": 8.67, "normal to [-12-1-3]": 6.17}, "highest_hop": 3, "migration_barrier_eV": {"r²SCAN": 1.93, "PBEsol": 2.12, "RPBE": 1.8}}}], "result": {"in the perfect crystal": {"carried_in_r²SCAN_by": "Ni in place of Ru, with one Ru vacancy", "activation_energy_eV": {"r²SCAN": 4.82, "PBEsol": 5.11, "RPBE": 4.52}}, "along [-12-1-3]": {"carried_in_r²SCAN_by": "Ni as an interstitial, or on a site beside an interstitial Ru atom", "activation_energy_eV": {"r²SCAN": 2.32, "PBEsol": 2.49, "RPBE": 2.19}}, "along the normal to [-12-1-3]": {"carried_in_r²SCAN_by": "Ni as an interstitial, or on a site beside an interstitial Ru atom", "activation_energy_eV": {"r²SCAN": 2.94, "PBEsol": 3.09, "RPBE": 2.77}}, "segregation_energy_eV_negative_if_bound": {"r²SCAN": -0.58, "PBEsol": -0.61, "RPBE": -0.52}, "easiest_top_over_the_lowest_state_in_the_perfect_crystal_eV": {"r²SCAN": 1.73, "PBEsol": 1.88, "RPBE": 1.67}, "easiest_direction_less_the_perfect_crystal_eV": {"r²SCAN": -2.5, "PBEsol": -2.62, "RPBE": -2.32}, "agreement": "The methods agree on the sign. In r²SCAN, PBEsol and RPBE the activation energy is lower along the boundary. They span 0.30 eV, or 11% of the largest.", "with_the_segregation_energy_counted": {"about": "That difference plus the segregation energy is the change in the activation energy of the flux of Ni, while it's dilute and in equilibrium with the perfect crystal. A strongly bound one soon fills its sites, and then gains less.", "easiest_direction_less_the_perfect_crystal_eV": {"r²SCAN": -3.08, "PBEsol": -3.23, "RPBE": -2.84}, "agreement": "The methods agree on the sign. In r²SCAN, PBEsol and RPBE that flux has a lower activation energy along the boundary. They span 0.39 eV, or 12% of the largest."}, "log10_rates": {"about": "The common logarithm of (kT/h) exp(−E/kT), per second, with that activation energy as E. The prefactor is assumed, and entropies and correlation are left out, so it may be off by a few powers of ten.", "at_100_C": {"easiest direction": {"r²SCAN": -18.4, "PBEsol": -20.7, "RPBE": -16.7, "spread": 4.0}, "perfect crystal": {"r²SCAN": -52.2, "PBEsol": -56.1, "RPBE": -48.2, "spread": 7.9}}, "at_400_C": {"easiest direction": {"r²SCAN": -4.2, "PBEsol": -5.5, "RPBE": -3.2, "spread": 2.3}, "perfect crystal": {"r²SCAN": -22.9, "PBEsol": -25.1, "RPBE": -20.7, "spread": 4.4}}}}, "structures": {"of": "Ni as an interstitial, or on a site beside an interstitial Ru atom, at the boundary, relaxed in r²SCAN", "cell_A": [[8.6692, 6.1701, 0.0], [-6.474, 6.1701, 0.0], [0.0, 0.0, 24.8674]], "boundary_at_z_A": 12.43, "symbols": "Ru Ru Ru Ru Ru Ru Ru Ru Ru Ru Ru Ru Ru Ru Ru Ru Ru Ru Ru Ru Ru Ru Ru Ru Ru Ru Ru Ru Ru Ru Ru Ru Ru Ru Ru Ru Ru Ru Ru Ru Ru Ru Ru Ru Ru Ru Ru Ru Ru Ru Ru Ru Ru Ru Ru Ru Ru Ru Ru Ru Ru Ru Ru Ru Ru Ru Ru Ru Ru Ru Ru Ru Ru Ru Ru Ru Ru Ru Ru Ru Ru Ru Ru Ru Ru Ru Ru Ru Ru Ru Ru Ru Ru Ru Ru Ru Ru Ru Ru Ru Ru Ru Ru Ru Ru Ru Ru Ru Ru Ru Ru Ru Ru Ru Ru Ru Ru Ru Ru Ru Ru Ru Ru Ru Ru Ru Ru Ru Ru Ru Ru Ru Ru Ru Ru Ru Ru Ru Ru Ru Ru Ru Ru Ru Ru Ru Ru Ru Ru Ru Ru Ru Ru Ru Ru Ru Ru Ru Ru Ru Ru Ru Ru Ru Ru Ru Ru Ru Ni", "lowest_form_A": [[4.06, 0.1, 0.57], [3.13, 2.56, 0.91], [-0.53, 4.72, 1.59], [0.55, 2.3, 1.69], [1.62, 5.29, 23.46], [2.69, 2.96, 23.52], [0.23, 3.25, 24.3], [1.37, 0.72, 24.65], [2.63, 6.27, 0.57], [1.7, 8.73, 0.91], [-1.96, 10.88, 1.59], [-0.88, 8.47, 1.69], [0.19, 11.46, 23.46], [1.26, 9.12, 23.52], [-1.19, 9.42, 24.3], [-0.06, 6.89, 24.65], [7.68, 6.27, 0.57], [6.75, 8.73, 0.91], [3.09, 10.88, 1.59], [4.17, 8.47, 1.69], [5.24, 11.46, 23.46], [6.31, 9.12, 23.52], [3.86, 9.42, 24.3], [4.99, 6.89, 24.65], [2.04, 4.41, 2.4], [2.36, 0.62, 2.5], [4.9, 0.36, 3.25], [3.81, 2.76, 3.47], [1.29, 2.46, 4.15], [0.2, 4.86, 4.25], [2.72, 4.58, 4.98], [3.08, 0.8, 5.12], [0.56, 0.51, 5.83], [-0.51, 2.93, 6.0], [2.02, 2.62, 6.71], [0.94, 5.04, 6.86], [3.47, 4.76, 7.61], [3.84, 0.98, 7.73], [1.3, 0.68, 8.42], [0.22, 3.1, 8.59], [2.78, 2.8, 9.24], [1.64, 5.19, 9.52], [-0.89, 4.9, 10.25], [4.56, 1.11, 10.31], [2.04, 0.81, 10.85], [0.98, 3.24, 11.06], [3.6, 3.01, 11.76], [2.24, 5.46, 12.21], [-0.47, 6.11, 12.98], [0.4, 3.71, 13.4], [4.11, 1.44, 14.07], [3.04, 3.86, 14.11], [1.54, 1.78, 15.08], [1.23, 5.57, 14.96], [-1.3, 5.82, 15.72], [-0.23, 3.42, 15.96], [2.31, 3.7, 16.62], [3.41, 1.3, 16.76], [0.87, 1.6, 17.53], [0.53, 5.38, 17.59], [3.06, 5.67, 18.32], [4.14, 3.25, 18.48], [1.6, 3.56, 19.19], [2.7, 1.13, 19.35], [0.16, 1.42, 20.1], [-0.2, 5.2, 20.21], [2.33, 5.49, 20.93], [3.42, 3.08, 21.04], [0.87, 3.37, 21.73], [2.01, 0.99, 21.99], [4.54, 1.28, 22.71], [-0.89, 5.06, 22.81], [0.61, 10.58, 2.4], [0.94, 6.79, 2.5], [3.47, 6.53, 3.25], [2.39, 8.93, 3.47], [-0.14, 8.63, 4.15], [-1.23, 11.04, 4.25], [1.3, 10.74, 4.98], [1.66, 6.97, 5.12], [-0.86, 6.68, 5.84], [-1.94, 9.1, 6.0], [0.59, 8.79, 6.72], [-0.49, 11.21, 6.86], [2.04, 10.92, 7.6], [2.41, 7.15, 7.74], [-0.12, 6.85, 8.46], [-1.2, 9.27, 8.58], [1.35, 8.97, 9.25], [0.22, 11.36, 9.5], [-2.32, 11.1, 10.22], [3.11, 7.29, 10.34], [0.6, 7.07, 11.02], [-0.41, 9.42, 11.06], [2.01, 9.09, 11.85], [0.77, 11.59, 12.2], [-1.88, 12.25, 13.0], [-0.95, 9.79, 13.36], [2.71, 7.62, 14.05], [1.62, 10.02, 14.12], [0.14, 7.94, 14.85], [-0.19, 11.71, 14.96], [-2.72, 11.97, 15.72], [-1.64, 9.58, 15.92], [0.89, 9.88, 16.61], [1.99, 7.48, 16.71], [-0.53, 7.77, 17.45], [-0.9, 11.54, 17.59], [1.62, 11.82, 18.31], [2.71, 9.41, 18.47], [0.18, 9.72, 19.18], [1.26, 7.31, 19.33], [-1.26, 7.59, 20.08], [-1.63, 11.37, 20.21], [0.9, 11.66, 20.93], [1.99, 9.24, 21.04], [-0.56, 9.54, 21.73], [0.58, 7.16, 21.98], [3.12, 7.45, 22.71], [-2.32, 11.23, 22.81], [5.66, 10.58, 2.39], [5.98, 6.79, 2.5], [8.52, 6.53, 3.25], [7.44, 8.93, 3.47], [4.91, 8.63, 4.15], [3.82, 11.03, 4.24], [6.35, 10.75, 4.98], [6.71, 6.97, 5.12], [4.18, 6.68, 5.84], [3.11, 9.1, 6.01], [5.64, 8.79, 6.72], [4.56, 11.2, 6.86], [7.1, 10.92, 7.61], [7.46, 7.15, 7.73], [4.93, 6.86, 8.45], [3.84, 9.27, 8.59], [6.4, 8.96, 9.28], [5.29, 11.32, 9.47], [2.74, 11.08, 10.25], [8.16, 7.28, 10.34], [5.64, 7.06, 11.02], [4.6, 9.4, 11.08], [7.06, 9.1, 11.86], [5.86, 11.62, 12.19], [3.11, 12.06, 12.93], [4.13, 9.74, 13.36], [7.75, 7.64, 14.04], [6.64, 10.04, 14.14], [5.2, 7.91, 14.87], [4.86, 11.7, 14.98], [2.32, 11.97, 15.7], [3.42, 9.58, 15.92], [5.93, 9.88, 16.62], [7.03, 7.48, 16.72], [4.51, 7.76, 17.45], [4.14, 11.54, 17.6], [6.68, 11.83, 18.32], [7.74, 9.42, 18.49], [5.22, 9.72, 19.18], [6.31, 7.3, 19.33], [3.79, 7.59, 20.08], [3.42, 11.36, 20.21], [5.95, 11.66, 20.93], [7.04, 9.25, 21.05], [4.49, 9.54, 21.73], [5.63, 7.16, 21.98], [8.16, 7.45, 22.71], [2.73, 11.23, 22.81], [1.9, 1.88, 12.87]], "top_of_the_easiest_route_A": [[4.06, 0.1, 0.57], [3.13, 2.56, 0.91], [-0.53, 4.72, 1.59], [0.55, 2.3, 1.69], [1.62, 5.29, 23.46], [2.69, 2.96, 23.52], [0.23, 3.25, 24.3], [1.37, 0.72, 24.65], [2.63, 6.27, 0.57], [1.7, 8.73, 0.91], [-1.96, 10.88, 1.59], [-0.88, 8.47, 1.69], [0.19, 11.46, 23.46], [1.26, 9.12, 23.52], [-1.19, 9.42, 24.3], [-0.06, 6.89, 24.65], [7.68, 6.27, 0.57], [6.75, 8.73, 0.91], [3.09, 10.88, 1.59], [4.17, 8.47, 1.69], [5.24, 11.46, 23.46], [6.31, 9.12, 23.52], [3.86, 9.42, 24.3], [4.99, 6.89, 24.65], [2.03, 4.41, 2.38], [2.35, 0.62, 2.5], [4.88, 0.35, 3.24], [3.79, 2.74, 3.46], [1.27, 2.45, 4.14], [0.17, 4.85, 4.24], [2.7, 4.57, 4.96], [3.05, 0.79, 5.11], [0.53, 0.5, 5.83], [-0.54, 2.92, 6.0], [1.98, 2.61, 6.72], [0.9, 5.02, 6.86], [3.42, 4.73, 7.55], [3.79, 0.96, 7.71], [1.26, 0.67, 8.44], [0.15, 3.08, 8.56], [2.69, 2.78, 9.25], [1.58, 5.15, 9.49], [-0.94, 4.87, 10.23], [4.48, 1.06, 10.22], [1.92, 0.82, 10.95], [0.8, 3.19, 11.06], [3.06, 3.99, 11.67], [1.96, 5.96, 12.53], [-0.55, 6.09, 13.12], [0.54, 3.69, 13.34], [4.25, 1.46, 14.39], [3.12, 3.91, 14.16], [1.62, 1.79, 14.85], [1.27, 5.56, 15.04], [-1.24, 5.79, 15.81], [-0.14, 3.42, 15.93], [2.36, 3.73, 16.64], [3.43, 1.31, 16.79], [0.92, 1.62, 17.46], [0.57, 5.38, 17.65], [3.1, 5.68, 18.33], [4.17, 3.26, 18.5], [1.64, 3.56, 19.2], [2.71, 1.14, 19.37], [0.19, 1.43, 20.09], [-0.18, 5.2, 20.23], [2.35, 5.5, 20.94], [3.44, 3.08, 21.06], [0.88, 3.38, 21.74], [2.02, 1.0, 21.99], [4.55, 1.28, 22.72], [-0.89, 5.06, 22.82], [0.6, 10.58, 2.39], [0.92, 6.79, 2.5], [3.45, 6.52, 3.24], [2.37, 8.92, 3.46], [-0.16, 8.62, 4.14], [-1.25, 11.03, 4.24], [1.27, 10.74, 4.97], [1.63, 6.96, 5.11], [-0.89, 6.66, 5.83], [-1.97, 9.08, 5.98], [0.56, 8.78, 6.7], [-0.52, 11.2, 6.84], [2.0, 10.9, 7.6], [2.36, 7.14, 7.73], [-0.16, 6.82, 8.42], [-1.25, 9.21, 8.52], [1.27, 8.95, 9.28], [0.22, 11.35, 9.48], [-2.22, 11.11, 9.95], [3.03, 7.27, 10.31], [0.47, 7.08, 10.97], [-0.6, 9.39, 11.08], [1.93, 9.07, 11.88], [0.81, 11.63, 12.22], [-1.85, 12.2, 13.05], [-0.91, 9.78, 13.36], [2.79, 7.69, 14.14], [1.67, 10.06, 14.14], [0.24, 7.95, 14.91], [-0.14, 11.74, 14.96], [-2.66, 12.0, 15.74], [-1.58, 9.6, 15.96], [0.94, 9.91, 16.63], [2.04, 7.51, 16.75], [-0.49, 7.78, 17.48], [-0.85, 11.57, 17.62], [1.67, 11.85, 18.32], [2.74, 9.43, 18.49], [0.21, 9.74, 19.2], [1.29, 7.32, 19.36], [-1.24, 7.59, 20.1], [-1.6, 11.38, 20.22], [0.93, 11.67, 20.93], [2.01, 9.25, 21.05], [-0.54, 9.55, 21.74], [0.59, 7.16, 21.98], [3.12, 7.45, 22.72], [-2.31, 11.23, 22.81], [5.65, 10.58, 2.39], [5.97, 6.79, 2.5], [8.5, 6.52, 3.25], [7.42, 8.92, 3.46], [4.89, 8.62, 4.14], [3.8, 11.02, 4.24], [6.32, 10.74, 4.97], [6.68, 6.96, 5.12], [4.16, 6.67, 5.83], [3.08, 9.09, 6.0], [5.61, 8.79, 6.71], [4.52, 11.2, 6.86], [7.04, 10.9, 7.6], [7.42, 7.13, 7.73], [4.89, 6.88, 8.42], [3.77, 9.24, 8.58], [6.32, 8.94, 9.27], [5.19, 11.31, 9.48], [2.69, 11.05, 10.26], [8.09, 7.26, 10.34], [5.56, 7.02, 11.01], [4.52, 9.37, 11.08], [6.95, 9.06, 11.88], [5.81, 11.59, 12.17], [3.19, 12.23, 13.03], [4.14, 9.78, 13.37], [7.8, 7.66, 14.04], [6.73, 10.09, 14.13], [5.26, 7.95, 14.88], [4.9, 11.75, 14.98], [2.38, 12.01, 15.72], [3.47, 9.62, 15.96], [6.0, 9.89, 16.61], [7.08, 7.49, 16.72], [4.56, 7.79, 17.46], [4.19, 11.56, 17.61], [6.71, 11.84, 18.35], [7.79, 9.42, 18.48], [5.26, 9.74, 19.19], [6.34, 7.32, 19.34], [3.81, 7.6, 20.09], [3.44, 11.38, 20.22], [5.97, 11.66, 20.94], [7.06, 9.25, 21.05], [4.51, 9.55, 21.73], [5.64, 7.17, 21.98], [8.17, 7.45, 22.71], [2.74, 11.23, 22.81], [3.66, 1.87, 12.28]]}, "notes_on_the_results": {"doubts": ["For Ni as an interstitial, or on a site beside an interstitial Ru atom, at the boundary: its highest hop along the normal to [-12-1-3] moves 3 atoms at once, by 6.8 Å in all, in a cell only 8.9 Å wide, so its barrier may depend on that width."]}, "run_times": ["search for forms and paths on the learned potential PET-MAD, 31 runs (95 to 169 atoms): 2 to 3,339 s each on 8 vCPUs (AMD EPYC, AMD EPYC 9755, Intel Xeon).", "search for forms and paths on the learned potential PET-MAD, 2 runs (167 to 169 atoms): 5,003 to 11,230 s each on 16 vCPUs (AMD EPYC 9755).", "force constants on the learned potential PET-MAD, from which DFT's optimiser starts, 45 runs (167 to 169 atoms): 48 to 275 s each on 8 vCPUs (AMD EPYC 9755).", "r²SCAN relaxations of forms, paths and saddles in the DFT code, 50 runs (167 to 169 atoms): 21 to 399 s each on one H100.", "r²SCAN single point, with a search for lower electronic states, in the DFT code, 31 runs (95 to 169 atoms): 26 to 71 s each on one H100.", "PBEsol stresses of the perfect crystal, for its lattice, in the DFT code (2 atoms): 13 s on 16 vCPUs (AMD EPYC).", "PBEsol single point, with a search for lower electronic states, in the DFT code, 14 runs (95 to 169 atoms): 17 to 40 s each on one H100.", "RPBE stresses of the perfect crystal, for its lattice, in the DFT code (2 atoms): 13 s on 16 vCPUs (AMD EPYC).", "RPBE single point, with a search for lower electronic states, in the DFT code, 14 runs (95 to 169 atoms): 17 to 32 s each on one H100.", "PBEsol single point, with a search for lower electronic states, in the DFT code (168 atoms): 29 s on one H200.", "RPBE single point, with a search for lower electronic states, in the DFT code (168 atoms): 27 s on one H200.", "r²SCAN relaxations of forms, paths and saddles in the DFT code, 12 runs (95 to 96 atoms): 422 to 2,016 s each on 8 vCPUs (AMD EPYC, AMD EPYC 9755, Intel Xeon, Intel Xeon 6975P-C).", "r²SCAN single point, with a search for lower electronic states, in the DFT code (96 atoms): 1,131 s on 8 vCPUs (AMD EPYC 9755).", "PBEsol single point, with a search for lower electronic states, in the DFT code (96 atoms): 238 s on 8 vCPUs (AMD EPYC).", "RPBE single point, with a search for lower electronic states, in the DFT code (96 atoms): 251 s on 8 vCPUs (AMD EPYC)."]}